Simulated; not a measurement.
{"formula": "K2Ca(CO3)2", "space_group": "R-3m", "property": "the elastic constants, and the bulk, shear and Young's moduli", "method": {"name": "small strains, starting from the crystal as relaxed in MS2", "program": "VASP 6.6.1", "run_in": "MS2", "as_run": ["VASP strained the relaxed crystal, in MS2."], "by_quantity": ["bulk modulus: MS2, Hill's mean"], "in_general": "The cell is strained slightly along each independent direction, its atoms are relaxed, and the elastic constants are read from the stresses, in the ground state's own method and magnetic order. The moduli are Hill's means for a dense polycrystal at 0 K. They say how a perfect crystal gives at first, and nothing of when it yields or breaks. Our DFT code, VASP or ABINIT gives the forces and stresses, and our own scripts fit the constants to them. Outside our DFT code they also relax the atoms, and they correct VASP's stress for its cutoff."}, "notes": ["VASP strained the relaxed crystal, in MS2."], "caution": "Some of these results are doubtful; see the notes after them.", "values": {"bulk_modulus_in_GPa": 49, "shear_modulus_in_GPa": 24, "Young's_modulus_in_GPa": 62}, "structure": {"cell": {"a": 5.379, "c": 18.162}, "sites": [["K", "6c", 0, 0, 0.2088], ["Ca", "3a", 0, 0, 0], ["C", "6c", 0, 0, 0.4122], ["O", "18h", 0.1383, 0.8617, 0.5873]], "relaxed_in": "MS2", "starting_structure": "a measured one from the Crystallography Open Database"}, "notes_on_the_results": {"notes": ["Elastic constants in GPa (atoms relaxed under strains of about 1%, x along a and y in the plane of a and b): C₁₁ = 124, C₁₂ = 36.8, C₁₃ = 28.8, C₃₃ = 51.6, C₄₄ = 14.2, C₁₄ = −5.4.", "A polycrystal, by Hill's mean: bulk modulus 49.4 GPa, shear modulus 24.2 GPa, Young's modulus 62.4 GPa, Poisson's ratio 0.29. The crystal is so anisotropic that the mean is only a rough guide, since Reuss's and Voigt's bounds put the shear modulus between 20.4 and 28.0 GPa."]}, "run_times": {"this_calculation": ["The learned potential PET-OMat, finite-difference Hessian to precondition DFT's relaxation, 5 runs (11 atoms): 8 to 12 s each on 4 vCPUs (Intel Xeon), summing to 55 s.", "VASP, MS2 relaxation in a fixed cell for the elastic constants, 5 runs (11 atoms, 196 k-points): from 2.7 min (2 steps) to 10 min (4 steps) on 16 vCPUs (AMD EPYC), summing to 37 min.", "Together these used 10 vCPU-hours."]}}